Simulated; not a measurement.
{"formula": "WSb2O6", "space_group": "P-1", "property": "point defect", "of": {"defect": "W on Sb's site", "site": ["Sb", "2i", 0.3787, 0.9235, 0.3335]}, "method": {"name": "HSE06 supercell at one k-point, with the atoms held where r²SCAN left them after a search in PBEsol, and corrected for its size", "program": "VASP 6.6.1, with our DFT code for the band gap and the permittivities, and pydefect 0.10.1 for the correction"}, "notes": ["Where W has a partly filled d or f shell, its levels are less sure, since its structures and spins come from semilocal functionals, and a hybrid too can misplace such a shell.", "Each charge's spin was chosen at a k-point that splits degenerate levels, and in PBEsol unless another came close there, so a higher one may be the true one. Only the nearest neighbours are listed, so longer bonds may be left out.", "In such a compound of W, HSE06's gap may be too wide as well as too narrow, and the levels' depths err with it.", "The remaining notes are on the crystal's structure and ground state.", "The gap in r²SCAN is typically 20 to 30% too narrow, by our tests."], "caution": "Some of these results are doubtful; see the notes after them.", "values": {"host_band_gap_eV": 2.44, "stable_charges": null, "transition_levels": [{"charges": "+3/+2", "above_valence_band_eV": null, "below_conduction_band_eV": null}, {"charges": "+2/+1", "above_valence_band_eV": null, "below_conduction_band_eV": null}, {"charges": "+1/0", "above_valence_band_eV": null, "below_conduction_band_eV": null}]}, "structure": {"cell": {"a": 7.471, "b": 7.501, "c": 10.252, "alpha": 70.81, "beta": 71.17, "gamma": 83.31}, "sites": [["W", "2i", 0.2277, 0.2714, 0.0107], ["W", "2i", 0.2681, 0.7734, -0.0002], ["Sb", "2i", 0.0683, 0.1255, 0.671], ["Sb", "2i", 0.1279, 0.5683, 0.6682], ["Sb", "2i", 0.3787, 0.9235, 0.3335], ["Sb", "2i", 0.425, 0.374, 0.3319], ["O", "2i", 0.0246, 0.7439, 0.9432], ["O", "2i", 0.0895, 0.7337, 0.1866], ["O", "2i", 0.1241, 0.8023, 0.434], ["O", "2i", 0.1942, 0.3774, 0.5635], ["O", "2i", 0.2424, 0.0895, 0.1852], ["O", "2i", 0.2504, 0.4747, 0.0599], ["O", "2i", 0.2453, 0.0253, 0.9435], ["O", "2i", 0.2659, 0.4031, 0.813], ["O", "2i", 0.3079, 0.1173, 0.4354], ["O", "2i", 0.3833, 0.69, 0.5626], ["O", "2i", 0.4011, 0.7576, 0.8147], ["O", "2i", 0.4749, 0.7541, 0.0577]], "relaxed_in": "r²SCAN", "starting_structure": "a calculated one from the Materials Cloud three-dimensional crystals database, as copied in the data set Massive Atomic Diversity"}, "ground_state": {"method": "r²SCAN", "program": "our DFT code", "energy_above_hull_meV_per_atom": 0, "magnetic_order": "none"}, "notes_on_the_results": {"notes": ["Charges from +3 to +1 were calculated, in a supercell of 72 atoms whose images lie 10.0 Å apart. There, at one mean-value k-point, away from Γ, VASP relaxed eleven defect structures with PBEsol, and then, with r²SCAN, the best at each charge that the defect held. A relaxation stops, often at its first step in the second functional, once it is predicted to gain under 4 meV more in the first or 8 meV in the second, and that gain is counted. One that runs out of steps may have up to 50 meV left. The size correction (after Kumagai and Oba) uses a static permittivity of 19 to 76 by axis. Of three sites it is on the one that is lowest at a charge of +3, by 0.88 and 0.93 eV in PBEsol. Its other charges were started only there, and on another site its levels may differ. Of the four sites that Sb has, only three were calculated.", "VASP then ran HSE06 on two of the defect's structures and on the perfect cell, with the atoms held. Those are the states that were stable in r²SCAN or might become so, with any other spin that lay lowest in PBEsol but that neither of the two could hold, and the hybrid hasn't tested any other charge. The valence-band top is the perfect cell's highest level, moved by r²SCAN's step from its k-point to the true top, and the gap of 2.4 eV is HSE06's by our DFT code. These values leave out spin–orbit coupling, which narrows the ground state's gap by 0.02 eV.", "As the Fermi level rises through the gap, the defect's charge seems to go from +3 to +2, then +1, then 0. (+3/+2) isn't settled: at a charge of +2, the study in r²SCAN, with self-interaction taken out, traps its electron, and the hybrid binds it less than that study does, and by under 0.6 eV if at all, on a structure from that study. (+2/+1) isn't settled: at a charge of +2, the study in r²SCAN, with self-interaction taken out, traps its electron, and the hybrid binds it less than that study does, and by under 0.6 eV if at all, on a structure from that study. (+1/0) isn't settled: at a charge of +1, a further electron may well be held like the one before it, but this method can't show by how much. It isn't known whether the defect can turn negative.", "Counting from the valence-band top, the study from r²SCAN's energies, in the same gap, has (+3/+2) at 2.05 eV; (+2/+1) not settled; (+1/0) not settled. That study's energy at a charge of +2 isn't plain r²SCAN's, whose self-interaction tends to spread a carrier. The trapped electron's energy is taken from its orbital, as calculated in the same structure without that carrier. Not all of that study's levels are settled.", "At a charge of +3, it has 4 O at 1.77 to 1.83 Å, where Sb had 3 O at 1.99 to 2.09 Å, and lies 0.5 Å off the site, and one O atom has moved 1.7 Å towards the defect's site.", "With self-interaction taken out, the study in r²SCAN traps an electron 0.39 eV from the conduction-band bottom, at a charge of +2. Methods can differ by half an eV or more on such a carrier, even on one structure.", "These further numbers aren't settled. A state at a charge of +2 isn't counted, since a carrier is bound less than in r²SCAN with its self-interaction taken out. If it is counted, then by HSE06's own states, at +3 and +2, (+3/+2) lies 0.27 eV below the conduction-band bottom."], "on_the_method": {"known_error": "This sort of defect wasn't checked systematically, but donors' levels deeper than 0.1 eV were 0.3 eV from measured ones on average, and anion vacancies' 0.5 eV."}}, "run_times": {"this_property": ["Our DFT code, r²SCAN single point (36 atoms, 18 k-points): 23 s on 4 vCPUs (Intel Xeon 6975P-C).", "Our DFT code, HSE06 single point (36 atoms, 18 k-points): 93 s on 32 vCPUs (AMD EPYC).", "Our DFT code, r²SCAN single point with band energies (36 atoms, 45 k-points, bands at 4 k-points): 56 s on 4 vCPUs (Intel Xeon 6975P-C).", "Our DFT code, r²SCAN DFPT Γ-point phonons, permittivity and Born charges with their ground state (36 atoms, 40 k-points, further k-points of its own for the field's response): 6.6 min on 16 vCPUs (AMD EPYC).", "Our DFT code, r²SCAN DFPT Γ-point phonons with their ground state (36 atoms, 140 k-points): 23 min on 16 vCPUs (AMD EPYC).", "pydefect, finite-size charge corrections, 22 runs: 2 to 4 s each on 4 vCPUs, summing to 60 s.", "Its runs, timed or not, include those on the perfect crystal, and the semilocal search for the defect's structures."]}}